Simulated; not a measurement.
{"formula": "Sr2CrNbO6", "space_group": "Fm-3m", "property": "surface energy and band edges", "of": {"face": "(1 1 1)", "termination": "half a plane of Cr, with SrO3 at 1.14 Å beneath it as cut"}, "method": {"name": "r²SCAN+U (U = 1 eV on Cr) on a slab, with HSE06 for the band edges that are marked so", "program": "dft", "known_error": "Magnets with a gap are untested, and on ten faces of other crystals ionisation energies were on average 0.8 eV too low in r²SCAN and 0.4 eV off in HSE06, and up to 1.7 and 1.1 too low. No slab in those tests had a U."}, "notes": ["The slab was started in the crystal's magnetic order, and no other was tried at the face.", "The band edges are the crystal's own, and leave out the face's states in the gap.", "The moments are sizes, for each element's outermost atoms, however deep those lie. Each is within a sphere whose radius is about 0.4 of its atom's shortest bond, so a change in that bond at the face changes the value by that alone.", "The cut leaves half of one plane on each side, and a face that ends in a whole plane can have very different values.", "The cut breaks 22.3 Sr–O (2.79 Å) and 11.1 Cr–O (1.97 Å) bonds per nm², for the two new faces together.", "With a U, the d or f electrons at a face may have several states, and no other was sought.", "The slab is bare and stoichiometric. A learned potential (PET-OMat) chose its cut and starting positions, from which r²SCAN+U relaxed it, with its middle held. A reconstruction may have been missed.", "The remaining notes are on the crystal's structure and ground state.", "In our tests on oxides, the gap in r²SCAN with a U missed measured ones by 0.5 eV on average, and was about as often too wide as too narrow.", "r²SCAN+U can choose the wrong magnetic order, or give one to a crystal that really has none."], "values": {"surface_energy_J_per_m2": 1.81, "ionisation_energy_eV": 4.02, "electron_affinity_eV": 1.91, "ionisation_energy_hse06_eV": 4.74, "electron_affinity_hse06_eV": 1.47, "gap_at_face_eV": 1.72, "empty_surface_states_below_conduction_bottom_eV": 0.39, "tensile_surface_stress_averaged_over_directions_N_per_m": -1.5, "outer_atoms_move_out_from_slab_middle_A": {"Cr": -0.34}, "moment_within_spheres_of_topmost_atoms_μB": {"Cr": 2.02}, "their_moment_within_spheres_in_the_crystal_μB": {"Cr": 2.35}}, "structure": {"cell": {"a": 7.889}, "sites": [["Sr", "8c", 0.25, 0.25, 0.25], ["Cr", "4a", 0, 0, 0], ["Nb", "4b", 0.5, 0.5, 0.5], ["O", "24e", 0.2496, 0, 0]], "relaxed_in": "r²SCAN+U (U = 1 eV on Cr)", "starting_structure": "a calculated one from the Materials Project", "slab": {"atoms": 100, "thickness_A": 22.8, "surface_cell": {"a": 5.58, "b": 9.66, "gamma": 90.0}}}, "ground_state": {"method": "r²SCAN+U", "program": "dft", "energy_above_hull_meV_per_atom": 0, "magnetic_order": "antiferromagnetic"}, "run_times": {"this_property": ["The learned potential PET-OMat, first guess at the structure, which DFT may not use (20 atoms): 7 s on 4 vCPUs (AMD EPYC).", "The learned potential PET-OMat, screening and relaxations of candidate slabs, 4 runs: from 53 s (at most 96 atoms, 1 face) to 4.0 min (at most 200 atoms, 2 faces) on 16 vCPUs, summing to 10 min.", "r²SCAN+U single point, 9 runs (spin-polarised, cell with vacuum): from 35 s (40 atoms, 6 k-points) to 4.2 min (100 atoms, 12 k-points) on 16 vCPUs, summing to 12 min.", "r²SCAN+U single point, 4 runs (spin-polarised): from 26 s (20 atoms, 60 k-points) to 42 s (40 atoms, 9 k-points, cell with vacuum) on 4 vCPUs (Intel Xeon), summing to 2.2 min.", "r²SCAN+U relaxation in a fixed cell, 6 runs (spin-polarised, cell with vacuum): from 24 s (40 atoms, 9 k-points, 5 steps) to 3.8 min (100 atoms, 6 k-points, 7 steps) on 16 vCPUs, summing to 9.3 min.", "r²SCAN+U single point with band energies, 3 runs (spin-polarised, cell with vacuum): from 41 s (60 atoms, 16 k-points, bands at 17 k-points) to 8.6 min (100 atoms, 12 k-points, bands at 18 k-points) on 16 vCPUs, summing to 13 min.", "r²SCAN+U single point with band energies (20 atoms, 32 k-points, bands at 1 k-point, spin-polarised): 21 s on 4 vCPUs (Intel Xeon).", "HSE06 single point with band energies (20 atoms, 32 k-points, bands at 1 k-point, spin-polarised): 48 s on 16 vCPUs (AMD EPYC).", "HSE06 single point, 3 runs (spin-polarised, cell with vacuum): from 3.8 min (40 atoms, 6 k-points) to 6.8 min (60 atoms, 6 k-points) on 16 vCPUs (Intel Xeon), summing to 15 min.", "Together these used 16 vCPU-hours.", "These runs were for 3 cuts of its faces together."]}}